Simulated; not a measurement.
{"material": "monolayer HfSe₂ on RuO₂(110)", "family": "contacts to monolayer semiconductors", "design": {"channel": "HfSe2", "contact": "RuO2", "face": null}, "system": "monolayer HfSe₂ on RuO₂(110)", "channel": "HfSe₂", "contact": "RuO₂", "contact_structure": "rutile", "contact_face": "(110)", "method": "One unstrained sheet on a slab of the contact, relaxed in r²SCAN+rVV10 by our DFT code, with 0.1 eV of Gaussian smearing, from a structure that the learned potential PET-MAD had chosen and relaxed. The free sheet's HSE06 band edges, with spin–orbit shifts from r²SCAN in VASP, are placed by the electrostatic potential at the sheet's innermost atoms. The values are the cells' weighted mean.", "check_against_measurements": {"summary": "Against published spectra of 18 monolayers on clean conductors (such as those of Bruix et al.), hole barriers were 0.20 eV off (root mean square, and 0.64 at worst), and the change from one channel to another 0.13 eV off, while three monolayer transistors' electron barriers (Xing et al. and Liu et al.) were 0.16 to 0.63 eV under the calculated ones. The change from one contact to another is much less sure: in those spectra it was 0.23 eV off, no better than predicting no change (0.20), and in devices, mostly of thicker flakes that were calculated as one sheet, it was 0.34 eV off against 0.42, a gain that rests on one laboratory's series, with only 5 of 14 large calculated changes measured at half their size or more. One more measured contact gave no result, as its relaxation didn't settle. A later comparison, with one spectrum each of MoSSe, WSSe, PtTe₂, phosphorene, arsenene and PbI₂ (such as that of Sakano et al.), was worse: their hole barriers were 0.38 eV off (0.73 for phosphorene), and a change of channel 0.41 eV, against 0.73 for predicting none. Beyond those, only the dichalcogenides of Mo and W, PtSe₂, InSe and GaSe were compared. The other properties, the metallic compounds and most of the other contacts weren't.", "properties": {"electron barrier": {"bar": "missed, with an error of 0.23 eV in a change of contact in spectra, against 0.20 for predicting no change, though it met the bar in devices and, over all the spectra, for a change of channel", "least_change_taken_as_resolved": "0.45 eV"}, "hole barrier": {"bar": "missed, with an error of 0.23 eV in a change of contact in spectra, against 0.20 for predicting no change, though it met the bar in devices and, over all the spectra, for a change of channel", "least_change_taken_as_resolved": "0.45 eV"}}, "failed": {"a barrier's change between two contacts, against spectra": "an error in a change of 0.23 eV, against a bar of 0.40 and 0.20 for predicting no change, though it beat that against devices"}}, "limits": "This is an ideal, clean and static contact to an undoped sheet, unlike a metal that is evaporated straight onto one. The free sheet's edges are moved rigidly, which leaves out the contact's screening of the gap and the mixing of their states. Barriers read from transistors can be far lower. Only pure Fe, Co and Ni have spin, and no charge density wave is looked for. The sheet can shift one thin slab's work function by up to about 0.3 eV.", "definitions": "The electron barrier is the sheet's conduction edge less the Fermi level, and the hole barrier the Fermi level less its valence edge. The spacing is between the two facing planes of atoms. The work of separation parts the two without letting either relax.", "free_sheet": {"structure": "1T", "lattice_A": [3.754, 3.754], "ionisation_energy_eV": 5.908, "electron_affinity_eV": 4.772}, "values": {"electron_barrier_eV": 0.743, "hole_barrier_eV": 0.393, "work_function_of_slab_underside_eV": 5.462, "vacuum_level_change_on_adding_sheet_eV": 0.037, "rigid_work_of_separation_J_per_m2": 0.341, "spacing_between_outer_planes_A": 2.365}, "cells": [{"contact_thickness": "9 planes", "contact_strains": [0.0297, -0.0327], "area_A2": 97.66, "weight": 0.5, "values": {"electron_barrier_eV": 0.746, "hole_barrier_eV": 0.39, "work_function_of_slab_underside_eV": 5.448, "vacuum_level_change_on_adding_sheet_eV": 0.053, "rigid_work_of_separation_J_per_m2": 0.34, "spacing_between_outer_planes_A": 2.365}, "largest_force_eV_per_A": 0.019, "structure_from_learned_potential": {"cell_A": [[-0.0, 6.503, 0.0], [-15.018, 0.0, 0.0], [0.0, 0.0, 28.297]], "symbols": ["Hf", "Se", "Se", "Hf", "Se", "Se", "Hf", "Se", "Se", "Hf", "Se", "Se", "Hf", "Se", "Se", "Hf", "Se", "Se", "Hf", "Se", "Se", "Hf", "Se", "Se", "O", "O", "O", "O", "O", "O", "O", "O", "O", "O", "O", "O", "O", "O", "O", "Ru", "Ru", "Ru", "Ru", "Ru", "Ru", "Ru", "Ru", "Ru", "Ru", "O", "O", "O", "O", "O", "O", "O", "O", "O", "O", "O", "O", "O", "O", "O", "O", "O", "O", "O", "O", "Ru", "Ru", "Ru", "Ru", "Ru", "Ru", "Ru", "Ru", "Ru", "Ru", "O", "O", "O", "O", "O", "O", "O", "O", "O", "O", "O", "O", "O", "O", "O", "O", "O", "O", "O", "O", "Ru", "Ru", "Ru", "Ru", "Ru", "Ru", "Ru", "Ru", "Ru", "Ru", "O", "O", "O", "O", "O"], "positions_A": [[-16.911, 3.829, 19.756], [-16.91, 6.018, 21.277], [-15.029, 4.89, 18.198], [-18.785, 7.089, 19.707], [-18.79, 9.245, 21.292], [-16.901, 8.186, 18.174], [-13.153, 3.828, 19.758], [-13.154, 6.017, 21.279], [-11.276, 4.904, 18.196], [-15.032, 7.081, 19.712], [-15.032, 9.238, 21.297], [-13.157, 8.185, 18.175], [-9.396, 3.845, 19.752], [-9.397, 6.027, 21.278], [-7.522, 4.911, 18.181], [-11.279, 7.087, 19.711], [-11.273, 9.244, 21.295], [-9.403, 8.197, 18.175], [-5.648, 3.846, 19.748], [-5.646, 6.027, 21.275], [-3.765, 4.905, 18.193], [-7.523, 7.089, 19.702], [-7.521, 9.248, 21.288], [-5.642, 8.197, 18.172], [-0.002, 0.061, 15.745], [-3.004, 0.019, 15.731], [-6.007, -0.045, 15.746], [-9.014, -0.043, 15.746], [-12.017, 0.021, 15.73], [-13.52, 4.512, 14.63], [-1.502, 4.513, 14.63], [-4.507, 4.501, 14.618], [-7.511, 4.503, 14.616], [-10.514, 4.502, 14.619], [-13.518, 2.001, 14.611], [-1.502, 2.0, 14.612], [-4.508, 1.996, 14.621], [-7.51, 1.986, 14.632], [-10.511, 1.996, 14.621], [-13.522, 0.003, 14.619], [-1.501, 0.003, 14.619], [-4.51, -0.002, 14.617], [-7.511, -0.005, 14.625], [-10.512, -0.002, 14.617], [-0.003, 3.255, 14.467], [-3.003, 3.253, 14.464], [-6.012, 3.25, 14.466], [-9.009, 3.249, 14.466], [-12.017, 3.254, 14.464], [0.0, 0.0, 13.295], [-3.004, 0.0, 13.295], [-6.007, 0.0, 13.295], [-9.011, 0.0, 13.295], [-12.014, 0.0, 13.295], [0.0, 3.252, 12.602], [-3.004, 3.252, 12.602], [-6.007, 3.252, 12.602], [-9.011, 3.252, 12.602], [-12.014, 3.252, 12.602], [-13.516, 1.265, 11.343], [-1.502, 1.265, 11.343], [-4.505, 1.265, 11.343], [-7.509, 1.265, 11.343], [-10.512, 1.265, 11.343], [-13.516, 5.238, 11.343], [-1.502, 5.238, 11.343], [-4.505, 5.238, 11.343], [-7.509, 5.238, 11.343], [-10.512, 5.238, 11.343], [-13.516, 3.252, 11.341], [-1.502, 3.252, 11.341], [-4.505, 3.252, 11.341], [-7.509, 3.252, 11.341], [-10.512, 3.252, 11.341], [0.0, 0.0, 11.341], [-3.004, 0.0, 11.341], [-6.007, 0.0, 11.341], [-9.011, 0.0, 11.341], [-12.014, 0.0, 11.341], [0.0, 3.252, 10.046], [-3.004, 3.252, 10.046], [-6.007, 3.252, 10.046], [-9.011, 3.252, 10.046], [-12.014, 3.252, 10.046], [0.0, 0.0, 9.422], [-3.004, 0.0, 9.422], [-6.007, 0.0, 9.422], [-9.011, 0.0, 9.422], [-12.014, 0.0, 9.422], [-13.516, 4.517, 8.055], [-1.502, 4.517, 8.055], [-4.505, 4.517, 8.055], [-7.509, 4.517, 8.055], [-10.512, 4.517, 8.055], [-13.516, 1.986, 8.055], [-1.502, 1.986, 8.055], [-4.505, 1.986, 8.055], [-7.509, 1.986, 8.055], [-10.512, 1.986, 8.055], [-13.516, 0.0, 8.138], [-1.502, 0.0, 8.138], [-4.505, 0.0, 8.138], [-7.509, 0.0, 8.138], [-10.512, 0.0, 8.138], [0.0, 3.252, 8.138], [-3.004, 3.252, 8.138], [-6.007, 3.252, 8.138], [-9.011, 3.252, 8.138], [-12.014, 3.252, 8.138], [0.0, 0.0, 7.0], [-3.004, 0.0, 7.0], [-6.007, 0.0, 7.0], [-9.011, 0.0, 7.0], [-12.014, 0.0, 7.0]]}, "structure_after_dft": {"cell_A": [[-0.0, 6.503, 0.0], [-15.018, 0.0, 0.0], [0.0, 0.0, 28.297]], "symbols": ["Hf", "Se", "Se", "Hf", "Se", "Se", "Hf", "Se", "Se", "Hf", "Se", "Se", "Hf", "Se", "Se", "Hf", "Se", "Se", "Hf", "Se", "Se", "Hf", "Se", "Se", "O", "O", "O", "O", "O", "O", "O", "O", "O", "O", "O", "O", "O", "O", "O", "Ru", "Ru", "Ru", "Ru", "Ru", "Ru", "Ru", "Ru", "Ru", "Ru", "O", "O", "O", "O", "O", "O", "O", "O", "O", "O", "O", "O", "O", "O", "O", "O", "O", "O", "O", "O", "Ru", "Ru", "Ru", "Ru", "Ru", "Ru", "Ru", "Ru", "Ru", "Ru", "O", "O", "O", "O", "O", "O", "O", "O", "O", "O", "O", "O", "O", "O", "O", "O", "O", "O", "O", "O", "Ru", "Ru", "Ru", "Ru", "Ru", "Ru", "Ru", "Ru", "Ru", "Ru", "O", "O", "O", "O", "O"], "positions_A": [[-16.89, 3.831, 19.708], [-16.884, 6.019, 21.209], [-15.009, 4.862, 18.136], [-18.768, 7.092, 19.649], [-18.765, 9.235, 21.252], [-16.9, 8.192, 18.104], [-13.131, 3.835, 19.714], [-13.145, 6.022, 21.217], [-11.246, 4.904, 18.145], [-15.011, 7.085, 19.623], [-15.014, 9.218, 21.242], [-13.118, 8.193, 18.11], [-9.379, 3.854, 19.734], [-9.383, 6.036, 21.247], [-7.505, 4.914, 18.16], [-11.255, 7.099, 19.664], [-11.262, 9.243, 21.267], [-9.376, 8.215, 18.137], [-5.628, 3.846, 19.72], [-5.617, 6.028, 21.234], [-3.757, 4.896, 18.131], [-7.504, 7.102, 19.675], [-7.497, 9.249, 21.27], [-5.637, 8.202, 18.114], [0.013, 0.097, 15.927], [-2.973, 0.009, 15.661], [-6.039, -0.029, 15.66], [-9.031, -0.073, 15.928], [-12.016, 0.01, 15.65], [-13.526, 4.523, 14.594], [-1.478, 4.528, 14.613], [-4.506, 4.501, 14.572], [-7.531, 4.513, 14.588], [-10.506, 4.514, 14.573], [-13.523, 1.994, 14.568], [-1.482, 1.988, 14.582], [-4.505, 1.998, 14.574], [-7.534, 1.974, 14.613], [-10.507, 1.984, 14.586], [-13.574, 0.005, 14.621], [-1.404, 0.007, 14.654], [-4.506, -0.002, 14.574], [-7.61, -0.008, 14.657], [-10.458, 0.001, 14.617], [0.002, 3.257, 14.442], [-2.991, 3.254, 14.456], [-6.021, 3.246, 14.457], [-9.015, 3.248, 14.443], [-12.016, 3.254, 14.456], [0.0, 0.0, 13.282], [-3.004, 0.0, 13.282], [-6.007, 0.0, 13.282], [-9.011, 0.0, 13.282], [-12.014, 0.0, 13.282], [0.0, 3.252, 12.592], [-3.004, 3.252, 12.592], [-6.007, 3.252, 12.592], [-9.011, 3.252, 12.592], [-12.014, 3.252, 12.592], [-13.516, 1.265, 11.349], [-1.502, 1.265, 11.349], [-4.505, 1.265, 11.349], [-7.509, 1.265, 11.349], [-10.512, 1.265, 11.349], [-13.516, 5.238, 11.349], [-1.502, 5.238, 11.349], [-4.505, 5.238, 11.349], [-7.509, 5.238, 11.349], [-10.512, 5.238, 11.349], [-13.516, 3.252, 11.343], [-1.502, 3.252, 11.343], [-4.505, 3.252, 11.343], [-7.509, 3.252, 11.343], [-10.512, 3.252, 11.343], [0.0, 0.0, 11.343], [-3.004, 0.0, 11.343], [-6.007, 0.0, 11.343], [-9.011, 0.0, 11.343], [-12.014, 0.0, 11.343], [0.0, 3.252, 10.057], [-3.004, 3.252, 10.057], [-6.007, 3.252, 10.057], [-9.011, 3.252, 10.057], [-12.014, 3.252, 10.057], [0.0, 0.0, 9.461], [-3.004, 0.0, 9.461], [-6.007, 0.0, 9.461], [-9.011, 0.0, 9.461], [-12.014, 0.0, 9.461], [-13.516, 4.517, 8.081], [-1.502, 4.517, 8.081], [-4.505, 4.517, 8.081], [-7.509, 4.517, 8.081], [-10.512, 4.517, 8.081], [-13.516, 1.986, 8.081], [-1.502, 1.986, 8.081], [-4.505, 1.986, 8.081], [-7.509, 1.986, 8.081], [-10.512, 1.986, 8.081], [-13.516, 0.0, 8.158], [-1.502, 0.0, 8.158], [-4.505, 0.0, 8.158], [-7.509, 0.0, 8.158], [-10.512, 0.0, 8.158], [0.0, 3.252, 8.158], [-3.004, 3.252, 8.158], [-6.007, 3.252, 8.158], [-9.011, 3.252, 8.158], [-12.014, 3.252, 8.158], [0.0, 0.0, 7.034], [-3.004, 0.0, 7.034], [-6.007, 0.0, 7.034], [-9.011, 0.0, 7.034], [-12.014, 0.0, 7.034]]}}, {"contact_thickness": "12 planes", "contact_strains": [0.0297, -0.0327], "area_A2": 97.66, "weight": 0.5, "values": {"electron_barrier_eV": 0.741, "hole_barrier_eV": 0.395, "work_function_of_slab_underside_eV": 5.476, "vacuum_level_change_on_adding_sheet_eV": 0.021, "rigid_work_of_separation_J_per_m2": 0.342, "spacing_between_outer_planes_A": 2.365}, "largest_force_eV_per_A": 0.019, "structure_from_learned_potential": {"cell_A": [[-0.0, 6.503, 0.0], [-15.018, 0.0, 0.0], [0.0, 0.0, 31.503]], "symbols": ["Hf", "Se", "Se", "Hf", "Se", "Se", "Hf", "Se", "Se", "Hf", "Se", "Se", "Hf", "Se", "Se", "Hf", "Se", "Se", "Hf", "Se", "Se", "Hf", "Se", "Se", "O", "O", "O", "O", "O", "O", "O", "O", "O", "O", "O", "O", "O", "O", "O", "Ru", "Ru", "Ru", "Ru", "Ru", "Ru", "Ru", "Ru", "Ru", "Ru", "O", "O", "O", "O", "O", "O", "O", "O", "O", "O", "O", "O", "O", "O", "O", "O", "O", "O", "O", "O", "Ru", "Ru", "Ru", "Ru", "Ru", "Ru", "Ru", "Ru", "Ru", "Ru", "O", "O", "O", "O", "O", "O", "O", "O", "O", "O", "O", "O", "O", "O", "O", "O", "O", "O", "O", "O", "Ru", "Ru", "Ru", "Ru", "Ru", "Ru", "Ru", "Ru", "Ru", "Ru", "O", "O", "O", "O", "O", "O", "O", "O", "O", "O", "O", "O", "O", "O", "O", "O", "O", "O", "O", "O", "Ru", "Ru", "Ru", "Ru", "Ru", "Ru", "Ru", "Ru", "Ru", "Ru", "O", "O", "O", "O", "O"], "positions_A": [[-16.916, 3.829, 22.963], [-16.915, 6.018, 24.484], [-15.035, 4.889, 21.404], [-18.79, 7.088, 22.915], [-18.795, 9.245, 24.499], [-16.906, 8.185, 21.381], [-13.158, 3.827, 22.964], [-13.158, 6.016, 24.485], [-11.281, 4.903, 21.403], [-15.037, 7.08, 22.92], [-15.037, 9.238, 24.503], [-13.162, 8.184, 21.382], [-9.402, 3.845, 22.959], [-9.402, 6.027, 24.484], [-7.527, 4.911, 21.388], [-11.284, 7.087, 22.918], [-11.278, 9.244, 24.501], [-9.408, 8.196, 21.382], [-5.653, 3.847, 22.955], [-5.651, 6.027, 24.482], [-3.77, 4.905, 21.4], [-7.528, 7.089, 22.91], [-7.526, 9.248, 24.495], [-5.647, 8.197, 21.38], [-0.002, 0.063, 18.953], [-3.004, 0.018, 18.937], [-6.007, -0.046, 18.952], [-9.015, -0.044, 18.953], [-12.018, 0.022, 18.936], [-13.519, 4.513, 17.837], [-1.501, 4.513, 17.838], [-4.506, 4.501, 17.825], [-7.51, 4.502, 17.824], [-10.514, 4.502, 17.827], [-13.518, 2.001, 17.819], [-1.502, 2.0, 17.82], [-4.508, 1.996, 17.828], [-7.51, 1.985, 17.84], [-10.511, 1.996, 17.828], [-13.522, 0.004, 17.826], [-1.501, 0.003, 17.825], [-4.51, -0.003, 17.824], [-7.511, -0.006, 17.832], [-10.512, -0.002, 17.824], [-0.002, 3.255, 17.675], [-3.003, 3.253, 17.672], [-6.012, 3.249, 17.673], [-9.009, 3.249, 17.673], [-12.017, 3.254, 17.672], [0.0, 0.0, 16.5], [-3.004, 0.0, 16.5], [-6.007, 0.0, 16.5], [-9.011, 0.0, 16.5], [-12.014, 0.0, 16.5], [0.0, 3.252, 15.81], [-3.004, 3.252, 15.81], [-6.007, 3.252, 15.81], [-9.011, 3.252, 15.81], [-12.014, 3.252, 15.81], [-13.516, 1.265, 14.547], [-1.502, 1.265, 14.547], [-4.505, 1.265, 14.547], [-7.509, 1.265, 14.547], [-10.512, 1.265, 14.547], [-13.516, 5.238, 14.547], [-1.502, 5.238, 14.547], [-4.505, 5.238, 14.547], [-7.509, 5.238, 14.547], [-10.512, 5.238, 14.547], [-13.516, 3.252, 14.552], [-1.502, 3.252, 14.552], [-4.505, 3.252, 14.552], [-7.509, 3.252, 14.552], [-10.512, 3.252, 14.552], [0.0, 0.0, 14.552], [-3.004, 0.0, 14.552], [-6.007, 0.0, 14.552], [-9.011, 0.0, 14.552], [-12.014, 0.0, 14.552], [0.0, 3.252, 13.288], [-3.004, 3.252, 13.288], [-6.007, 3.252, 13.288], [-9.011, 3.252, 13.288], [-12.014, 3.252, 13.288], [0.0, 0.0, 12.603], [-3.004, 0.0, 12.603], [-6.007, 0.0, 12.603], [-9.011, 0.0, 12.603], [-12.014, 0.0, 12.603], [-13.516, 4.517, 11.346], [-1.502, 4.517, 11.346], [-4.505, 4.517, 11.346], [-7.509, 4.517, 11.346], [-10.512, 4.517, 11.346], [-13.516, 1.986, 11.346], [-1.502, 1.986, 11.346], [-4.505, 1.986, 11.346], [-7.509, 1.986, 11.346], [-10.512, 1.986, 11.346], [-13.516, 0.0, 11.338], [-1.502, 0.0, 11.338], [-4.505, 0.0, 11.338], [-7.509, 0.0, 11.338], [-10.512, 0.0, 11.338], [0.0, 3.252, 11.338], [-3.004, 3.252, 11.338], [-6.007, 3.252, 11.338], [-9.011, 3.252, 11.338], [-12.014, 3.252, 11.338], [0.0, 0.0, 10.05], [-3.004, 0.0, 10.05], [-6.007, 0.0, 10.05], [-9.011, 0.0, 10.05], [-12.014, 0.0, 10.05], [0.0, 3.252, 9.421], [-3.004, 3.252, 9.421], [-6.007, 3.252, 9.421], [-9.011, 3.252, 9.421], [-12.014, 3.252, 9.421], [-13.516, 1.265, 8.057], [-1.502, 1.265, 8.057], [-4.505, 1.265, 8.057], [-7.509, 1.265, 8.057], [-10.512, 1.265, 8.057], [-13.516, 5.238, 8.057], [-1.502, 5.238, 8.057], [-4.505, 5.238, 8.057], [-7.509, 5.238, 8.057], [-10.512, 5.238, 8.057], [-13.516, 3.252, 8.139], [-1.502, 3.252, 8.139], [-4.505, 3.252, 8.139], [-7.509, 3.252, 8.139], [-10.512, 3.252, 8.139], [0.0, 0.0, 8.139], [-3.004, 0.0, 8.139], [-6.007, 0.0, 8.139], [-9.011, 0.0, 8.139], [-12.014, 0.0, 8.139], [0.0, 3.252, 7.0], [-3.004, 3.252, 7.0], [-6.007, 3.252, 7.0], [-9.011, 3.252, 7.0], [-12.014, 3.252, 7.0]]}, "structure_after_dft": {"cell_A": [[-0.0, 6.503, 0.0], [-15.018, 0.0, 0.0], [0.0, 0.0, 31.503]], "symbols": ["Hf", "Se", "Se", "Hf", "Se", "Se", "Hf", "Se", "Se", "Hf", "Se", "Se", "Hf", "Se", "Se", "Hf", "Se", "Se", "Hf", "Se", "Se", "Hf", "Se", "Se", "O", "O", "O", "O", "O", "O", "O", "O", "O", "O", "O", "O", "O", "O", "O", "Ru", "Ru", "Ru", "Ru", "Ru", "Ru", "Ru", "Ru", "Ru", "Ru", "O", "O", "O", "O", "O", "O", "O", "O", "O", "O", "O", "O", "O", "O", "O", "O", "O", "O", "O", "O", "Ru", "Ru", "Ru", "Ru", "Ru", "Ru", "Ru", "Ru", "Ru", "Ru", "O", "O", "O", "O", "O", "O", "O", "O", "O", "O", "O", "O", "O", "O", "O", "O", "O", "O", "O", "O", "Ru", "Ru", "Ru", "Ru", "Ru", "Ru", "Ru", "Ru", "Ru", "Ru", "O", "O", "O", "O", "O", "O", "O", "O", "O", "O", "O", "O", "O", "O", "O", "O", "O", "O", "O", "O", "Ru", "Ru", "Ru", "Ru", "Ru", "Ru", "Ru", "Ru", "Ru", "Ru", "O", "O", "O", "O", "O"], "positions_A": [[-16.888, 3.832, 22.918], [-16.882, 6.021, 24.419], [-15.007, 4.864, 21.347], [-18.765, 7.092, 22.858], [-18.763, 9.236, 24.461], [-16.898, 8.193, 21.314], [-13.129, 3.836, 22.924], [-13.142, 6.024, 24.427], [-11.244, 4.905, 21.355], [-15.008, 7.086, 22.834], [-15.012, 9.22, 24.452], [-13.117, 8.195, 21.319], [-9.377, 3.856, 22.944], [-9.381, 6.038, 24.456], [-7.503, 4.915, 21.369], [-11.253, 7.1, 22.873], [-11.259, 9.244, 24.476], [-9.374, 8.217, 21.346], [-5.625, 3.848, 22.928], [-5.615, 6.03, 24.443], [-3.754, 4.898, 21.34], [-7.502, 7.103, 22.884], [-7.495, 9.25, 24.479], [-5.634, 8.204, 21.323], [0.012, 0.093, 19.133], [-2.973, 0.008, 18.872], [-6.038, -0.028, 18.872], [-9.028, -0.07, 19.134], [-12.016, 0.008, 18.86], [-13.525, 4.521, 17.803], [-1.479, 4.524, 17.825], [-4.506, 4.501, 17.78], [-7.53, 4.509, 17.8], [-10.507, 4.513, 17.784], [-13.523, 1.994, 17.778], [-1.482, 1.992, 17.794], [-4.505, 1.997, 17.782], [-7.534, 1.977, 17.825], [-10.507, 1.985, 17.795], [-13.574, 0.004, 17.828], [-1.405, 0.007, 17.863], [-4.506, -0.002, 17.779], [-7.608, -0.008, 17.867], [-10.458, 0.001, 17.826], [0.003, 3.256, 17.652], [-2.992, 3.253, 17.665], [-6.02, 3.246, 17.666], [-9.016, 3.248, 17.652], [-12.015, 3.253, 17.666], [0.0, 0.0, 16.49], [-3.004, 0.0, 16.49], [-6.007, 0.0, 16.49], [-9.011, 0.0, 16.49], [-12.014, 0.0, 16.49], [0.0, 3.252, 15.808], [-3.004, 3.252, 15.808], [-6.007, 3.252, 15.808], [-9.011, 3.252, 15.808], [-12.014, 3.252, 15.808], [-13.516, 1.265, 14.556], [-1.502, 1.265, 14.556], [-4.505, 1.265, 14.556], [-7.509, 1.265, 14.556], [-10.512, 1.265, 14.556], [-13.516, 5.238, 14.556], [-1.502, 5.238, 14.556], [-4.505, 5.238, 14.556], [-7.509, 5.238, 14.556], [-10.512, 5.238, 14.556], [-13.516, 3.252, 14.556], [-1.502, 3.252, 14.556], [-4.505, 3.252, 14.556], [-7.509, 3.252, 14.556], [-10.512, 3.252, 14.556], [0.0, 0.0, 14.556], [-3.004, 0.0, 14.556], [-6.007, 0.0, 14.556], [-9.011, 0.0, 14.556], [-12.014, 0.0, 14.556], [0.0, 3.252, 13.297], [-3.004, 3.252, 13.297], [-6.007, 3.252, 13.297], [-9.011, 3.252, 13.297], [-12.014, 3.252, 13.297], [0.0, 0.0, 12.623], [-3.004, 0.0, 12.623], [-6.007, 0.0, 12.623], [-9.011, 0.0, 12.623], [-12.014, 0.0, 12.623], [-13.516, 4.517, 11.366], [-1.502, 4.517, 11.366], [-4.505, 4.517, 11.366], [-7.509, 4.517, 11.366], [-10.512, 4.517, 11.366], [-13.516, 1.986, 11.366], [-1.502, 1.986, 11.366], [-4.505, 1.986, 11.366], [-7.509, 1.986, 11.366], [-10.512, 1.986, 11.366], [-13.516, 0.0, 11.359], [-1.502, 0.0, 11.359], [-4.505, 0.0, 11.359], [-7.509, 0.0, 11.359], [-10.512, 0.0, 11.359], [0.0, 3.252, 11.359], [-3.004, 3.252, 11.359], [-6.007, 3.252, 11.359], [-9.011, 3.252, 11.359], [-12.014, 3.252, 11.359], [0.0, 0.0, 10.072], [-3.004, 0.0, 10.072], [-6.007, 0.0, 10.072], [-9.011, 0.0, 10.072], [-12.014, 0.0, 10.072], [0.0, 3.252, 9.471], [-3.004, 3.252, 9.471], [-6.007, 3.252, 9.471], [-9.011, 3.252, 9.471], [-12.014, 3.252, 9.471], [-13.516, 1.265, 8.095], [-1.502, 1.265, 8.095], [-4.505, 1.265, 8.095], [-7.509, 1.265, 8.095], [-10.512, 1.265, 8.095], [-13.516, 5.238, 8.095], [-1.502, 5.238, 8.095], [-4.505, 5.238, 8.095], [-7.509, 5.238, 8.095], [-10.512, 5.238, 8.095], [-13.516, 3.252, 8.177], [-1.502, 3.252, 8.177], [-4.505, 3.252, 8.177], [-7.509, 3.252, 8.177], [-10.512, 3.252, 8.177], [0.0, 0.0, 8.177], [-3.004, 0.0, 8.177], [-6.007, 0.0, 8.177], [-9.011, 0.0, 8.177], [-12.014, 0.0, 8.177], [0.0, 3.252, 7.048], [-3.004, 3.252, 7.048], [-6.007, 3.252, 7.048], [-9.011, 3.252, 7.048], [-12.014, 3.252, 7.048]]}}], "run_times": ["starting structure from the learned potential PET-MAD, 2 runs (114 to 144 atoms): 115 to 118 s each on 16 vCPUs (AMD EPYC).", "r²SCAN+rVV10 relaxation in our DFT code, 2 runs (114 to 144 atoms): 1,259 to 1,751 s each on 60 vCPUs (AMD EPYC).", "r²SCAN+rVV10 single point in our DFT code, 2 runs (114 to 144 atoms): 193 to 387 s each on 60 vCPUs (AMD EPYC, Intel Xeon).", "r²SCAN+rVV10 single points on the whole and its two parts in our DFT code, 2 runs (114 to 144 atoms): 125 to 334 s each on 60 vCPUs (AMD EPYC)."]}